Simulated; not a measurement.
{"material": "Fm-3m BaSe(100) on Ia-3 AgSbF₆(100)", "family": "junctions of semiconductors and insulators", "design": {"substrate": "AgSbF6", "film": "BaSe", "fit": 1}, "method": "One abrupt interface between two stoichiometric slabs in vacuum, at 0 K, with the film strained to the substrate. Indices are on the axes of each space group's standard setting. Each crystal was relaxed beforehand in r²SCAN+rVV10 in VASP. The learned potential PET-MAD ranked its faces and endings, and with D3 chose the arrangement, and but for magnetic metals and some other magnets set the film's thinning and inner displacements and each slab's far face, which DFT holds as they are. r²SCAN+rVV10 in our DFT code (PAW, 480 eV, dipole correction) relaxed up to 6 Å on each side of the interface, and the same atoms of each slab alone, for up to three pairs of endings. The values are those of the pair with the highest work of separation less the cost of its two cuts, which is the potential's less what the bare slabs gain in DFT. Band edges are those of the unstrained bulk crystals in HSE06, plus any spin–orbit shift from r²SCAN in VASP, lined up by the atoms' potentials in each slab's middle, and followed to the interface along any field there.", "check_against_measurements": {"summary": "The valence offsets were compared with published measurements on 103 pairs, whatever face was measured, and the conduction offsets on 40, many of them derived from measured gaps. They were 0.91 and 0.93 eV off (root mean square). Half of the valence offsets were within 0.38 eV, but 19 missed by over 1 eV, and the worst by 3.9 eV. Sorted afterwards, those with a face that is said to be made neutral by a partly filled plane, or with a warning of a field, did no better than predicting no change, and those with a gap of over 6 eV were about 1.2 eV off. The work and the dipole are unchecked. About a fifth of the library was added after this comparison: most of its magnets, ordered alloys and semimetals, every crystal of over 24 atoms, and those with Pr, Nd or a noble gas.", "properties": {"valence offset": {"bar": "missed, with a mean error in a change of 0.92 eV, against a bar of 0.35 and 1.76 for predicting no change", "least_change_taken_as_resolved": "0.95 eV"}, "conduction offset": {"bar": "missed, with a mean error in a change of 0.70 eV, against a bar of 0.35 and 1.42 for predicting no change", "least_change_taken_as_resolved": "0.95 eV"}}}, "known_limit": "Our DFT code often warns that a k-mesh, which is shifted off Γ, lacks the crystal's symmetry. For 107 bulk crystals with that warning, the HSE06 gaps were within 0.1 eV of VASP's. Its effect on the slabs is untested.", "warnings": ["Only those faces of AgSbF₆ that have small cells were tried, so it may have one of lower energy.", "Nothing tests how far the two crystals would react in time, or whether this interface could be grown. Other faces, endings or oxygen contents can give very different values."], "caution": "Some of these results are doubtful; see the notes after them.", "substrate": {"formula": "AgSbF6", "space_group": "Ia-3", "lattice_lengths_A": [9.587, 9.587, 9.587], "face": "(100)", "cells_in_the_ending": 1, "outer_planes_before_relaxing": "Ag₂, F₄ at 1.0 Å, F₄ at 1.3 Å, F₄ at 1.8 Å (the cut goes through a plane of Ag₄, and leaves it partly filled, with Ag₂)", "on_the_relaxed_bare_face": "each element's outermost atom lies at a depth of 0.0 Å for Ag, 0.0 Å for F and 1.4 Å for Sb", "hse06_gap_eV": 3.34, "r2scan_rvv10_gap_without_spin_orbit_coupling_eV": 2.0, "spin_orbit_coupling_included": true, "bare_ionisation_energy_eV": 8.31, "bare_electron_affinity_eV": 4.97}, "film": {"formula": "BaSe", "space_group": "Fm-3m", "lattice_lengths_A": [6.609, 6.609, 6.609], "face": "(100)", "cells_in_the_ending": 1, "outer_planes_before_relaxing": "BaSe, BaSe at 3.3 Å", "on_the_relaxed_bare_face": "each element's outermost atom lies at a depth of 0.0 Å for Se and 0.0 Å for Ba", "note": "The lattice lengths are the unstrained crystal's, and the bare levels the strained film's.", "hse06_gap_eV": 2.67, "r2scan_rvv10_gap_without_spin_orbit_coupling_eV": 2.31, "spin_orbit_coupling_included": true, "bare_ionisation_energy_eV": 4.88, "bare_electron_affinity_eV": 2.21}, "fit": "4 cells of BaSe(100) on 1 of AgSbF₆(100), with [01-1] along [001], in 91.9 Å² and 176 atoms; the film is strained by +2.6% and +2.6% in the plane and −0.7% along its normal", "values": {"valence_offset_eV": 2.58, "conduction_offset_eV": 1.91, "work_of_separation_J_per_m2": 0.88, "shortest_distance_across_A": 2.43, "interface_dipole_eV": -0.85, "alignment": "staggered (type II), with the lower conduction edge in AgSbF₆ and the higher valence edge in BaSe"}, "standard_errors": {}, "definitions": {"valence_offset_eV": "The film's valence edge less the substrate's.", "conduction_offset_eV": "The film's conduction edge less the substrate's.", "work_of_separation_J_per_m2": "The energy to part the interface into two relaxed slabs, with the film still strained.", "shortest_distance_across_A": "The shortest distance between an atom of the substrate and one of the film.", "interface_dipole_eV": "How far joining raises the film's levels against the substrate's, from where a common vacuum level puts them."}, "search": ["the learned potential PET-MAD, with D3's dispersion, relaxed 32 placings, and has a work of separation of 1.06 J/m² for this one", "AgSbF₆ ends, before relaxing and in one cell of its face, in Ag₂, F₄ at 1.0 Å, F₄ at 1.3 Å, F₄ at 1.8 Å (the cut goes through a plane of Ag₄, and leaves it partly filled, with Ag₂)", "BaSe ends, before relaxing and in one cell of its face, in BaSe, BaSe at 3.3 Å"], "other_endings": [], "bonding": "shortest distance across 2.43 Å (Se–Ag, the film's atom first); contacts within 1.17 times their covalent radii and 0.7 Å of both atoms' shortest: Se–Ag 2.2 per nm² at 2.43 Å, Ba–F 4.4 per nm² at 2.86–2.90 Å", "structure": {"cell_A": [[9.587, 0.0, 0.0], [0.0, 9.587, 0.0], [0.0, 0.0, 50.4]], "symbols": "Ag Ag F F F F F F F F F F F F Sb Sb Sb Sb F F F F F F F F F F F F Ag Ag Ag Ag F F F F F F F F F F F F Sb Sb Sb Sb F F F F F F F F F F F F Ag Ag Ag Ag F F F F F F F F F F F F Sb Sb Sb Sb F F F F F F F F F F F F Ag Ag Ag Ag F F F F F F F F F F F F Sb Sb Sb Sb F F F F F F F F F F F F Ag Ag Ba Se Ba Se Ba Se Ba Se Ba Se Ba Se Ba Se Ba Se Ba Se Ba Se Ba Se Ba Se Ba Se Ba Se Ba Se Ba Se Ba Se Ba Se Ba Se Ba Se Ba Se Ba Se Ba Se Ba Se", "substrate_atoms": 128, "positions_from_the_learned_potential_A": [[7.29, 6.81, 7.02], [7.08, 2.76, 6.99], [8.57, 4.52, 6.96], [3.6, 0.52, 7.03], [5.8, 5.05, 6.95], [1.2, 9.05, 7.04], [0.63, 6.43, 7.44], [9.16, 1.59, 7.26], [5.22, 7.99, 7.24], [4.16, 3.14, 7.44], [1.48, 3.79, 7.77], [3.31, 5.79, 7.78], [8.22, 8.74, 7.67], [6.16, 0.84, 7.66], [0.16, 4.93, 8.45], [4.63, 4.65, 8.45], [0.11, 0.15, 8.39], [4.69, 9.43, 8.38], [8.26, 5.94, 9.15], [6.13, 3.64, 9.13], [1.5, 1.18, 9.15], [3.3, 8.4, 9.15], [9.0, 3.46, 9.42], [0.47, 8.28, 9.57], [4.33, 1.3, 9.57], [5.38, 6.12, 9.41], [1.2, 5.43, 9.96], [5.91, 8.8, 9.72], [3.61, 4.16, 9.97], [8.48, 0.79, 9.73], [2.61, 2.21, 11.01], [2.18, 7.37, 11.01], [7.02, 7.06, 10.97], [7.35, 2.51, 10.96], [3.7, 9.0, 11.87], [8.49, 5.38, 11.87], [1.09, 0.59, 11.87], [5.89, 4.21, 11.87], [5.38, 1.44, 12.22], [4.21, 6.24, 12.22], [0.59, 3.35, 12.22], [9.0, 8.15, 12.22], [6.24, 8.49, 12.72], [8.15, 1.09, 12.72], [3.35, 3.7, 12.72], [1.44, 5.89, 12.72], [4.79, 0.0, 13.31], [0.0, 0.0, 13.31], [4.79, 4.79, 13.31], [0.0, 4.79, 13.31], [3.35, 1.09, 13.9], [1.44, 8.49, 13.9], [6.24, 5.89, 13.9], [8.15, 3.7, 13.9], [4.21, 8.15, 14.4], [5.38, 3.35, 14.4], [9.0, 6.24, 14.4], [0.59, 1.44, 14.4], [5.89, 0.59, 14.75], [1.09, 4.21, 14.75], [8.49, 9.0, 14.75], [3.7, 5.38, 14.75], [7.19, 7.19, 15.71], [7.19, 2.4, 15.71], [2.4, 2.4, 15.71], [2.4, 7.19, 15.71], [8.49, 4.21, 16.66], [3.7, 0.59, 16.66], [5.89, 5.38, 16.66], [1.09, 9.0, 16.66], [0.59, 6.24, 17.01], [9.0, 1.44, 17.01], [5.38, 8.15, 17.01], [4.21, 3.35, 17.01], [1.44, 3.7, 17.52], [3.35, 5.89, 17.52], [8.15, 8.49, 17.52], [6.24, 1.09, 17.52], [0.0, 4.79, 18.1], [4.79, 4.79, 18.1], [0.0, 0.0, 18.1], [4.79, 0.0, 18.1], [8.15, 5.89, 18.69], [6.24, 3.7, 18.69], [1.44, 1.09, 18.69], [3.35, 8.49, 18.69], [9.0, 3.35, 19.2], [0.59, 8.15, 19.2], [4.21, 1.44, 19.2], [5.38, 6.24, 19.2], [1.09, 5.38, 19.55], [5.89, 9.0, 19.55], [3.7, 4.21, 19.55], [8.49, 0.59, 19.55], [2.24, 2.57, 20.34], [2.54, 7.03, 20.35], [7.3, 7.31, 20.33], [7.06, 2.26, 20.32], [3.78, 8.77, 21.45], [8.39, 5.51, 21.62], [1.02, 0.81, 21.44], [5.98, 4.06, 21.62], [5.41, 1.34, 21.79], [4.24, 6.13, 21.93], [0.55, 3.45, 21.94], [8.96, 8.26, 21.77], [6.32, 8.39, 22.37], [8.07, 1.2, 22.36], [3.39, 3.63, 22.46], [1.4, 5.96, 22.44], [4.85, 9.47, 22.86], [9.54, 0.12, 22.85], [4.87, 4.71, 23.0], [9.51, 4.88, 23.0], [3.34, 0.96, 23.33], [1.46, 8.62, 23.3], [6.22, 5.79, 23.76], [8.18, 3.8, 23.78], [4.22, 8.16, 24.12], [5.32, 3.33, 24.25], [9.05, 6.27, 24.24], [0.58, 1.42, 24.11], [5.77, 0.58, 24.38], [1.06, 4.31, 24.47], [8.61, 9.0, 24.36], [3.74, 5.3, 24.47], [2.78, 2.55, 24.85], [2.02, 7.07, 24.86], [2.38, 7.16, 43.43], [9.56, 9.56, 43.45], [9.57, 9.56, 40.23], [2.37, 7.17, 40.23], [2.37, 7.16, 36.94], [9.56, 9.56, 36.94], [9.56, 9.56, 33.65], [2.37, 7.16, 33.65], [2.37, 7.16, 30.38], [9.57, 9.57, 30.39], [9.45, 0.01, 26.91], [2.33, 7.17, 27.28], [7.17, 7.16, 43.43], [4.77, 9.56, 43.45], [4.78, 9.56, 40.23], [7.17, 7.17, 40.23], [7.17, 7.16, 36.94], [4.77, 9.56, 36.94], [4.77, 9.56, 33.65], [7.17, 7.16, 33.65], [7.18, 7.17, 30.35], [4.76, 9.56, 30.39], [4.88, 9.52, 26.9], [7.16, 7.16, 27.21], [2.38, 2.37, 43.43], [9.56, 4.77, 43.45], [9.57, 4.77, 40.23], [2.37, 2.37, 40.23], [2.37, 2.37, 36.94], [9.56, 4.76, 36.94], [9.56, 4.76, 33.65], [2.37, 2.37, 33.65], [2.38, 2.37, 30.38], [9.57, 4.76, 30.39], [9.44, 4.77, 26.94], [2.42, 2.35, 27.27], [7.17, 2.37, 43.43], [4.77, 4.77, 43.45], [4.78, 4.77, 40.23], [7.17, 2.37, 40.23], [7.17, 2.37, 36.94], [4.77, 4.76, 36.94], [4.77, 4.76, 33.65], [7.17, 2.37, 33.65], [7.17, 2.36, 30.35], [4.76, 4.77, 30.4], [4.89, 4.76, 26.96], [7.18, 2.38, 27.21]], "relaxed_positions_A": [[7.29, 6.81, 7.02], [7.08, 2.76, 6.99], [8.57, 4.52, 6.96], [3.6, 0.52, 7.03], [5.8, 5.05, 6.95], [1.2, 9.05, 7.04], [0.63, 6.43, 7.44], [9.16, 1.59, 7.26], [5.22, 7.99, 7.24], [4.16, 3.14, 7.44], [1.48, 3.79, 7.77], [3.31, 5.79, 7.78], [8.22, 8.74, 7.67], [6.16, 0.84, 7.66], [0.16, 4.93, 8.45], [4.63, 4.65, 8.45], [0.11, 0.15, 8.39], [4.69, 9.43, 8.38], [8.26, 5.94, 9.15], [6.13, 3.64, 9.13], [1.5, 1.18, 9.15], [3.3, 8.4, 9.15], [9.0, 3.46, 9.42], [0.47, 8.28, 9.57], [4.33, 1.3, 9.57], [5.38, 6.12, 9.41], [1.2, 5.43, 9.96], [5.91, 8.8, 9.72], [3.61, 4.16, 9.97], [8.48, 0.79, 9.73], [2.61, 2.21, 11.01], [2.18, 7.37, 11.01], [7.02, 7.06, 10.97], [7.35, 2.51, 10.96], [3.7, 9.0, 11.87], [8.49, 5.38, 11.87], [1.09, 0.59, 11.87], [5.89, 4.21, 11.87], [5.38, 1.44, 12.22], [4.21, 6.24, 12.22], [0.59, 3.35, 12.22], [9.0, 8.15, 12.22], [6.24, 8.49, 12.72], [8.15, 1.09, 12.72], [3.35, 3.7, 12.72], [1.44, 5.89, 12.72], [4.79, 0.0, 13.31], [0.0, 0.0, 13.31], [4.79, 4.79, 13.31], [0.0, 4.79, 13.31], [3.35, 1.09, 13.9], [1.44, 8.49, 13.9], [6.24, 5.89, 13.9], [8.15, 3.7, 13.9], [4.21, 8.15, 14.4], [5.38, 3.35, 14.4], [9.0, 6.24, 14.4], [0.59, 1.44, 14.4], [5.89, 0.59, 14.75], [1.09, 4.21, 14.75], [8.49, 9.0, 14.75], [3.7, 5.38, 14.75], [7.19, 7.19, 15.71], [7.19, 2.4, 15.71], [2.4, 2.4, 15.71], [2.4, 7.19, 15.71], [8.49, 4.21, 16.66], [3.7, 0.59, 16.66], [5.89, 5.38, 16.66], [1.09, 9.0, 16.66], [0.59, 6.24, 17.01], [9.0, 1.44, 17.01], [5.38, 8.15, 17.01], [4.21, 3.35, 17.01], [1.44, 3.7, 17.52], [3.35, 5.89, 17.52], [8.15, 8.49, 17.52], [6.24, 1.09, 17.52], [0.0, 4.79, 18.1], [4.79, 4.79, 18.1], [0.0, 0.0, 18.1], [4.79, 0.0, 18.1], [8.15, 5.89, 18.69], [6.24, 3.7, 18.69], [1.44, 1.09, 18.69], [3.35, 8.49, 18.69], [9.0, 3.35, 19.2], [0.59, 8.15, 19.2], [4.21, 1.44, 19.2], [5.38, 6.24, 19.2], [1.09, 5.38, 19.55], [5.89, 9.0, 19.55], [3.7, 4.21, 19.55], [8.49, 0.59, 19.55], [2.41, 2.45, 20.54], [2.38, 7.15, 20.54], [7.16, 7.18, 20.52], [7.21, 2.4, 20.51], [3.84, 8.85, 21.38], [8.48, 5.43, 21.54], [0.96, 0.73, 21.37], [5.89, 4.15, 21.55], [5.44, 1.38, 21.77], [4.21, 6.19, 21.89], [0.58, 3.39, 21.9], [8.94, 8.21, 21.76], [6.3, 8.48, 22.41], [8.08, 1.12, 22.4], [3.38, 3.71, 22.47], [1.41, 5.87, 22.46], [4.81, 9.54, 22.85], [9.56, 0.04, 22.84], [4.86, 4.8, 23.0], [9.52, 4.79, 23.0], [3.28, 1.05, 23.15], [1.51, 8.53, 23.15], [6.27, 5.89, 23.58], [8.11, 3.71, 23.6], [4.13, 8.22, 24.03], [5.36, 3.41, 24.19], [9.02, 6.19, 24.18], [0.66, 1.36, 24.02], [5.65, 0.66, 24.4], [1.0, 4.18, 24.47], [8.73, 8.92, 24.39], [3.8, 5.42, 24.48], [2.86, 2.44, 24.93], [1.93, 7.15, 24.93], [2.38, 7.17, 43.48], [9.57, 9.56, 43.5], [9.57, 9.57, 40.28], [2.38, 7.17, 40.28], [2.38, 7.16, 36.99], [9.57, 9.56, 36.99], [9.57, 9.56, 33.7], [2.38, 7.16, 33.7], [2.37, 7.16, 30.47], [9.58, 9.57, 30.39], [9.45, -0.01, 27.08], [2.36, 7.16, 27.32], [7.17, 7.17, 43.48], [4.78, 9.56, 43.5], [4.78, 9.57, 40.28], [7.17, 7.17, 40.28], [7.17, 7.16, 36.99], [4.78, 9.56, 36.99], [4.78, 9.56, 33.7], [7.17, 7.16, 33.7], [7.17, 7.16, 30.42], [4.77, 9.56, 30.39], [4.9, 9.54, 27.07], [7.15, 7.16, 27.22], [2.38, 2.37, 43.48], [9.57, 4.77, 43.5], [9.57, 4.77, 40.28], [2.38, 2.37, 40.28], [2.38, 2.37, 36.99], [9.57, 4.77, 36.99], [9.57, 4.77, 33.7], [2.38, 2.37, 33.7], [2.39, 2.37, 30.47], [9.58, 4.76, 30.39], [9.46, 4.78, 27.08], [2.4, 2.36, 27.31], [7.17, 2.37, 43.48], [4.78, 4.77, 43.5], [4.78, 4.77, 40.28], [7.17, 2.37, 40.28], [7.17, 2.37, 36.99], [4.78, 4.77, 36.99], [4.78, 4.77, 33.7], [7.17, 2.37, 33.7], [7.17, 2.37, 30.42], [4.76, 4.77, 30.39], [4.89, 4.76, 27.08], [7.2, 2.37, 27.23]], "largest_force_eV_per_A": 0.031}, "notes_on_the_results": {"warnings": ["AgSbF₆'s bare levels, and so the dipole, are those of its partly filled plane, and may be far from a real surface's. So may the line-up, where the crystals hardly bond.", "AgSbF₆ relaxed to a volume 6% under that of the measured structure from which it started."]}, "run_times": ["structure search with the learned potential PET-MAD and D3 (176 atoms): 543 s on 16 vCPUs (Intel Xeon).", "r²SCAN+rVV10 potentials and edges of a bulk crystal in our DFT code, 2 runs (2 to 32 atoms): 7 to 9 s each on 16 vCPUs (AMD EPYC, Intel Xeon).", "HSE06 band edges of a bulk crystal in our DFT code (32 atoms): 10 s on 60 vCPUs (AMD EPYC).", "HSE06 band edges of a bulk crystal in our DFT code (2 atoms): 6 s on 16 vCPUs (AMD EPYC).", "r²SCAN+rVV10 relaxation of a slab in our DFT code, 3 runs (48 to 176 atoms): 25 to 600 s each on 16 vCPUs (AMD EPYC).", "r²SCAN+rVV10 single point of a slab in our DFT code, 3 runs (48 to 176 atoms): 18 to 125 s each on 16 vCPUs (AMD EPYC)."]}